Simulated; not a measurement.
{"formula": "La3Cu2In7", "space_group": "R-3m", "property": "optical response and colour of a metal", "method": {"name": "r²SCAN", "program": "dft", "known_error": "In our tests on 21 metals, its reflectance near 633 nm missed the measured one by 4 percentage points in the median, but by 19 to 28 in copper, TiN and AuAl₂, and in an earlier test by 38 in VN."}, "notes": ["The spectrum is that of independent particles, without local fields or spin–orbit coupling. The free electrons' damping isn't calculated, but taken as 0.1 eV. The transitions between bands are smeared by 0.1 eV, and their lifetimes, which would smooth peaks and dips, are left out.", "A reflectance is a flat surface's at normal incidence, and the colour is that of its mirror reflection in daylight. They and ε are means over polarisations. The film is free-standing and has that mean ε, and the sunlight is AM1.5G. The sphere is far smaller than the wavelength, and a value for a range is a mean over photon energy.", "r²SCAN misplaces the f levels of La, so the transitions from or to them are unreliable.", "The lowest plasmon is taken as the first energy at which ε₁ rises through zero with an ε₂ under 2, or under 5 if that zero is sharp. The strongest peak of energy loss can lie far higher. Over 8 eV ε₁ often grazes zero, so the plasmon can be many eV wide, and another zero could have counted. Its energy hasn't been tested against measurement."], "caution": "The crystal's structure or ground state is in some doubt; see the notes after the results.", "values": {"unscreened_plasma_energy_of_free_electrons_eV": 3.34, "least_unscreened_plasma_energy_over_polarisations_eV": 3.02, "polarisation_of_plasmon_and_onset": "across c", "lowest_plasmon_eV": 11.8, "interband_onset_eV": null, "reflectance_percent": {"450 nm": 58, "550 nm": 60, "633 nm": 62, "650 nm": 62}, "permittivity_at_633_nm": {"ε1": -4.2, "ε2": 28}, "interband_ε2": {"0.5 eV": 40, "0.75 eV": 37, "1 eV": 41, "1.25 eV": 43, "1.5 eV": 37, "2 eV": 27, "3 eV": 17, "5 eV": 6.0}, "plasmonic_quality_−ε1/ε2_at_633_nm": 0.15, "colour_CIELAB": {"L*": 82, "a*": 1, "b*": 2, "C*": 2}, "sunlight_absorbed_by_an_opaque_piece_percent": 39, "daylight_through_a_10_nm_film_percent": 18, "width_of_hyperbolic_range_eV": 0.0, "absorption_of_a_small_sphere_in_water_um2_per_um3": {"400 to 700 nm": 13, "700 to 1350 nm": 3.5}, "mean_interband_ε2_from_800_to_2500_nm": 39}, "structure": {"cell": {"a": 6.073, "c": 27.413}, "sites": [["La", "3a", 0, 0, 0], ["La", "6c", 0, 0, 0.1414], ["Cu", "6c", 0, 0, 0.3361], ["In", "3b", 0, 0, 0.5], ["In", "18h", 0.1628, 0.8372, 0.258]], "relaxed_in": "r²SCAN", "starting_structure": "a calculated one from the Alexandria database"}, "ground_state": {"method": "r²SCAN", "program": "dft", "energy_above_hull_meV_per_atom": 50, "magnetic_order": "none"}, "notes_on_the_results": {"notes": ["The free electrons' plasma energy is 3.34 eV (3.5 across c and 3.0 along c). The plasmon is given for light polarised across c, where the crystal conducts best. That polarisation's ε₁ first rises through zero at 0.62 eV, but with an ε₂ of 39 that is too damped to count as a plasmon. The lowest zero that is sharp, or has little loss, is the plasmon at 11.80 eV.", "For light polarised across c, the ε₂ of the transitions between bands is already over 1 at 0.3 eV, the lowest energy that is looked at, so no onset is given. A clear window, in which it stays under 1 just above the plasmon, is looked for only where the plasmon lies under 5 eV.", "At 633 nm, depending on the polarisation, it reflects 61% across c and 64% along c, a contrast of 4 points by the unrounded values.", "The absorption of a small sphere of it in water has no strong, clear peak between 0.5 and 5 eV, but rises to 76 μm² per μm³ by 5 eV. The sphere's plasmon needs ε₁ near −3.5 and a small ε₂.", "From 1.38 eV to 1.73 eV, ε₁ is negative for one polarisation and positive for another, and that is the widest of several such stretches. But to count as hyperbolic it has to be larger in size than ε₂ in both, and no such range is 0.05 eV wide. Within that stretch it comes nearest at 1.45 eV, where ε is 3.7 + 36i across c and −4.6 + 46i along c.", "The remaining notes are on the crystal's structure and ground state.", "Another structure of this formula, one from Alexandria in space group Cmmm, lies 22 meV per atom below the crystal."]}, "run_times": {"this_property": ["r²SCAN single point with independent-particle optics (12 atoms, 196 k-points, 200 bands, k·p interpolation between the k-points): 2.2 min on 4 vCPUs (Intel Xeon)."]}}